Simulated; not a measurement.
{"material": "Cu(111) on MgB₂(10−11) (aluminium diboride structure)", "family": "metal films on borides", "design": {"metal": "Cu(111)", "substrate": "MgB2(10-11)"}, "interface": "Cu(111) on MgB₂(10−11) (aluminium diboride structure)", "metal_structure": "fcc", "model": "A clean film on a clean face, at 0 K. It is strained to a common cell with at least six of its atoms to a layer, and never to a smaller one or a multiple of that, even where the two lattices match, so it usually meets the face at many different sites. The work of adhesion is the work to part them, or twice the metal's surface energy if that is less. The contact angle follows from it by the Young–Dupré equation.", "method": "r²SCAN+rVV10 with PAW at 450 eV, in the DFT code. The learned potential PET-MAD searched for the face's reconstruction and the film's placing, and DFT relaxed the lowest that it found, with the ceramic's lower half held and the film's outer layers rigid. There is no dipole correction. Each material's crystal and surface energy, and an insulator's band edges, were calculated once beforehand, and aren't among this design's timed runs.", "check_against_measurements": {"summary": "The work of adhesion was compared with published wetting, mostly read at second hand (Samsonov 1973, Passerone 2006 and 2007, and others). Nearly all is of liquid drops, whose works were divided by 0.78, the median ratio of the liquids' measured tensions to the calculated surface energies. On 18 pairs, changes were 1.21 J/m² off, against 1.36 for predicting none. All 18 were calculated to wet fully, though 13 were measured at over 90°, perhaps on oxidised faces. Each value is then twice the metal's surface energy, whatever the substrate. With one disputed pair, Cu on TiB₂, the method is no better than predicting no change. The height is unchecked. Those pairs are all on TiB₂, ZrB₂ and HfB₂, so the other borides are unchecked, as are films of Sb, Bi and compounds.", "properties": {"work of adhesion": {"bar": "missed, with an error in a change of 1.21 J/m² where at most 0.45 was allowed, and 55% of signs right where 80% were needed", "least_change_taken_as_resolved": "1.3 J/m²"}}}, "work_of_adhesion_J_per_m2": 2.97, "work_to_part_J_per_m2": 2.97, "work_to_part_before_sides_relax_J_per_m2": 3.49, "work_to_part_by_PET_MAD_J_per_m2": 2.7, "given_back_as_sides_relax_J_per_m2": {"film": 0.11, "ceramic": 0.42}, "contact_angle_degrees": 53, "metal_surface_energy_J_per_m2": 1.85, "ceramic_surface_energy_mean_of_both_faces_J_per_m2": 2.13, "first_layer_above_highest_ceramic_atom_angstrom": 1.7, "first_layer_to_nearest_ceramic_atom": {"Cu–B": {"least_angstrom": 2.12, "mean_angstrom": 2.21, "film_atoms": 12, "film_atoms_near_the_least": 12, "near_means_within_angstrom": 0.35}, "Cu–Mg": {"least_angstrom": 2.47, "mean_angstrom": 2.61, "film_atoms": 12, "film_atoms_near_the_least": 12, "near_means_within_angstrom": 0.35}}, "in_the_top_angstrom_of_a_cell_of_the_bare_face": "2 B and 1 Mg", "area_angstrom2": 67.4, "film_principal_strains": [0.0152, 0.0082], "angle_as_laid_between_film_shortest_in_plane_bond_and_face_shortest_repeat_degrees": 0.0, "k_mesh": [3, 3, 1], "crystals": ["MgB₂ is indexed in P6/mmm, with a = 3.067 Å, c = 3.504 Å, as DFT relaxed it. It started from the Crystallography Open Database's entry 1000026, which PET-MAD relaxed first."], "structure_relaxed_by_PET_MAD": {"cell_angstrom": [[-8.303, 2.896, 0.0], [-6.677, -5.793, 0.0], [0.0, 0.0, 25.802]], "elements": ["B", "B", "B", "B", "B", "Mg", "Mg", "Mg", "Mg", "Mg", "B", "B", "B", "B", "B", "B", "B", "B", "B", "B", "Mg", "Mg", "Mg", "Mg", "Mg", "B", "B", "B", "B", "B", "B", "B", "B", "B", "B", "Mg", "Mg", "Mg", "Mg", "Mg", "B", "B", "B", "B", "B", "B", "B", "B", "B", "B", "Mg", "Mg", "Mg", "Mg", "Mg", "B", "B", "B", "B", "B", "Cu", "Cu", "Cu", "Cu", "Cu", "Cu", "Cu", "Cu", "Cu", "Cu", "Cu", "Cu", "Cu", "Cu", "Cu", "Cu", "Cu", "Cu", "Cu", "Cu", "Cu", "Cu", "Cu", "Cu", "Cu", "Cu", "Cu", "Cu", "Cu", "Cu", "Cu", "Cu", "Cu", "Cu", "Cu", "Cu", "Cu", "Cu", "Cu", "Cu", "Cu", "Cu", "Cu", "Cu", "Cu", "Cu", "Cu", "Cu"], "positions_angstrom": [[-8.395, -0.322, 5.5], [-4.749, -3.219, 5.5], [-9.406, -3.219, 5.5], [-7.385, 2.574, 5.5], [-3.739, -0.322, 5.5], [-6.136, -1.11, 5.688], [-10.792, -1.11, 5.688], [-7.146, -4.006, 5.688], [-5.125, 1.786, 5.688], [-1.479, -1.11, 5.688], [-8.489, -1.913, 5.85], [-13.145, -1.913, 5.85], [-2.822, 0.983, 5.85], [-7.478, 0.983, 5.85], [-3.832, -1.913, 5.85], [-7.519, -2.251, 7.472], [-12.176, -2.251, 7.472], [-1.852, 0.645, 7.472], [-6.509, 0.645, 7.472], [-2.863, -2.251, 7.472], [-8.894, -0.146, 7.854], [-5.248, -3.043, 7.854], [-9.905, -3.043, 7.854], [-7.884, 2.75, 7.854], [-4.238, -0.146, 7.854], [-6.59, -0.95, 8.158], [-11.247, -0.95, 8.158], [-7.6, -3.846, 8.158], [-5.58, 1.946, 8.158], [-1.933, -0.95, 8.158], [-5.564, -1.302, 9.586], [-10.22, -1.313, 9.599], [-6.582, -4.2, 9.561], [-4.548, 1.588, 9.606], [-9.218, 1.586, 9.571], [-7.908, -2.108, 9.934], [-12.562, -2.117, 9.93], [-2.244, 0.78, 9.933], [-6.895, 0.786, 9.931], [-3.254, -2.12, 9.933], [-9.225, -0.037, 10.281], [-5.581, -2.925, 10.261], [-10.229, -2.933, 10.31], [-8.222, 2.865, 10.25], [-4.562, -0.032, 10.298], [-8.205, -0.374, 11.748], [-4.579, -3.291, 11.712], [-9.192, -3.288, 11.816], [-13.894, -3.274, 11.69], [-3.543, -0.406, 11.789], [-5.88, -1.182, 11.956], [-10.557, -1.204, 11.98], [-6.862, -4.101, 11.897], [-4.891, 1.708, 11.99], [-1.217, -1.218, 11.925], [-8.255, -1.969, 12.436], [-12.97, -1.99, 12.39], [-2.583, 0.889, 12.441], [-7.282, 0.949, 12.4], [-3.643, -2.022, 12.416], [-18.628, -1.474, 14.241], [-14.401, -2.992, 13.88], [-21.109, -2.076, 14.191], [-16.94, -3.322, 14.205], [-15.263, -5.442, 14.028], [-21.979, -4.522, 14.218], [-19.404, -3.869, 14.126], [-17.724, -5.718, 14.205], [-17.781, 0.898, 14.207], [-13.526, -0.492, 13.931], [-11.926, -2.437, 14.18], [-16.181, -1.019, 14.166], [-18.872, -0.042, 16.236], [-14.655, -1.518, 16.09], [-13.049, -3.439, 16.179], [-17.185, -1.978, 16.253], [-15.497, -3.933, 16.127], [-22.194, -2.979, 16.214], [-19.706, -2.479, 16.221], [-18.021, -4.374, 16.235], [-16.367, -6.322, 16.2], [-20.502, -4.9, 16.167], [-12.195, -1.003, 16.19], [-16.356, 0.402, 16.248], [-10.802, -1.509, 18.246], [-14.953, -0.061, 18.246], [-13.298, -1.992, 18.246], [-17.45, -0.544, 18.246], [-15.795, -2.475, 18.246], [-14.14, -4.406, 18.246], [-19.946, -1.026, 18.246], [-18.292, -2.957, 18.246], [-16.637, -4.888, 18.246], [-20.788, -3.44, 18.246], [-19.134, -5.371, 18.246], [-23.285, -3.923, 18.246], [-18.563, -1.509, 20.302], [-14.411, -2.957, 20.302], [-21.059, -1.992, 20.302], [-16.908, -3.44, 20.302], [-15.253, -5.371, 20.302], [-21.901, -4.406, 20.302], [-19.405, -3.923, 20.302], [-17.75, -5.854, 20.302], [-17.721, 0.904, 20.302], [-13.569, -0.544, 20.302], [-11.914, -2.475, 20.302], [-16.066, -1.026, 20.302]]}, "structure_relaxed_by_DFT": {"cell_angstrom": [[-8.303, 2.896, 0.0], [-6.677, -5.793, 0.0], [0.0, 0.0, 25.802]], "elements": ["B", "B", "B", "B", "B", "Mg", "Mg", "Mg", "Mg", "Mg", "B", "B", "B", "B", "B", "B", "B", "B", "B", "B", "Mg", "Mg", "Mg", "Mg", "Mg", "B", "B", "B", "B", "B", "B", "B", "B", "B", "B", "Mg", "Mg", "Mg", "Mg", "Mg", "B", "B", "B", "B", "B", "B", "B", "B", "B", "B", "Mg", "Mg", "Mg", "Mg", "Mg", "B", "B", "B", "B", "B", "Cu", "Cu", "Cu", "Cu", "Cu", "Cu", "Cu", "Cu", "Cu", "Cu", "Cu", "Cu", "Cu", "Cu", "Cu", "Cu", "Cu", "Cu", "Cu", "Cu", "Cu", "Cu", "Cu", "Cu", "Cu", "Cu", "Cu", "Cu", "Cu", "Cu", "Cu", "Cu", "Cu", "Cu", "Cu", "Cu", "Cu", "Cu", "Cu", "Cu", "Cu", "Cu", "Cu", "Cu", "Cu", "Cu", "Cu", "Cu"], "positions_angstrom": [[-8.395, -0.322, 5.5], [-4.749, -3.219, 5.5], [-9.406, -3.219, 5.5], [-7.385, 2.574, 5.5], [-3.739, -0.322, 5.5], [-6.136, -1.11, 5.688], [-10.792, -1.11, 5.688], [-7.146, -4.006, 5.688], [-5.125, 1.786, 5.688], [-1.479, -1.11, 5.688], [-8.489, -1.913, 5.85], [-13.145, -1.913, 5.85], [-2.822, 0.983, 5.85], [-7.478, 0.983, 5.85], [-3.832, -1.913, 5.85], [-7.519, -2.251, 7.472], [-12.176, -2.251, 7.472], [-1.852, 0.645, 7.472], [-6.509, 0.645, 7.472], [-2.863, -2.251, 7.472], [-8.894, -0.146, 7.854], [-5.248, -3.043, 7.854], [-9.905, -3.043, 7.854], [-7.884, 2.75, 7.854], [-4.238, -0.146, 7.854], [-6.59, -0.95, 8.158], [-11.247, -0.95, 8.158], [-7.6, -3.846, 8.158], [-5.58, 1.946, 8.158], [-1.933, -0.95, 8.158], [-5.561, -1.302, 9.611], [-10.216, -1.318, 9.621], [-6.58, -4.202, 9.586], [-4.544, 1.585, 9.626], [-9.217, 1.581, 9.598], [-7.914, -2.108, 9.949], [-12.57, -2.115, 9.947], [-2.251, 0.781, 9.947], [-6.903, 0.785, 9.949], [-3.26, -2.117, 9.95], [-9.25, -0.032, 10.294], [-5.602, -2.914, 10.277], [-10.255, -2.924, 10.307], [-8.243, 2.871, 10.267], [-4.587, -0.02, 10.305], [-8.216, -0.377, 11.794], [-4.586, -3.284, 11.749], [-9.204, -3.288, 11.846], [-13.904, -3.271, 11.726], [-3.551, -0.394, 11.831], [-5.898, -1.168, 11.995], [-10.583, -1.203, 12.018], [-6.876, -4.092, 11.934], [-4.916, 1.721, 12.028], [-1.237, -1.216, 11.962], [-8.26, -1.979, 12.429], [-12.964, -1.99, 12.385], [-2.589, 0.896, 12.445], [-7.278, 0.943, 12.395], [-3.636, -2.016, 12.408], [-18.645, -1.478, 14.246], [-14.426, -2.977, 13.921], [-21.125, -2.084, 14.197], [-16.963, -3.316, 14.211], [-15.28, -5.424, 14.046], [-21.999, -4.523, 14.225], [-19.42, -3.875, 14.137], [-17.734, -5.709, 14.214], [-17.791, 0.905, 14.212], [-13.557, -0.497, 13.968], [-11.938, -2.429, 14.185], [-16.21, -1.014, 14.175], [-18.877, -0.043, 16.23], [-14.668, -1.515, 16.096], [-13.06, -3.438, 16.173], [-17.203, -1.974, 16.245], [-15.511, -3.929, 16.13], [-22.209, -2.976, 16.207], [-19.712, -2.475, 16.219], [-18.037, -4.37, 16.229], [-16.378, -6.322, 16.199], [-20.516, -4.895, 16.166], [-12.208, -0.999, 16.185], [-16.372, 0.408, 16.241], [-10.809, -1.507, 18.225], [-14.961, -0.059, 18.225], [-13.306, -1.99, 18.225], [-17.458, -0.542, 18.225], [-15.803, -2.472, 18.225], [-14.148, -4.403, 18.225], [-19.954, -1.024, 18.225], [-18.3, -2.955, 18.225], [-16.645, -4.886, 18.225], [-20.796, -3.438, 18.225], [-19.142, -5.369, 18.225], [-23.293, -3.921, 18.225], [-18.57, -1.507, 20.28], [-14.419, -2.955, 20.28], [-21.067, -1.99, 20.28], [-16.916, -3.438, 20.28], [-15.261, -5.369, 20.28], [-21.909, -4.403, 20.28], [-19.412, -3.921, 20.28], [-17.758, -5.852, 20.28], [-17.728, 0.907, 20.28], [-13.577, -0.542, 20.28], [-11.922, -2.472, 20.28], [-16.074, -1.024, 20.28]]}, "run_times": ["search of a film's placings with PET-MAD (108 atoms): 71 s on 16 vCPUs (AMD EPYC).", "r²SCAN+rVV10 relaxation of a slab, 5 runs (48 to 108 atoms): 33 to 179 s each on 16 vCPUs (AMD EPYC, Intel Xeon)."]}